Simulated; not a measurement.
{"formula": "GaTi8N4", "space_group": "I4/m", "property": "surface energy and work function", "of": {"face": "(0 0 1)", "termination": "GaTi8N4, with GaTi8N4 at 1.51 Å beneath it as cut"}, "method": {"name": "r²SCAN on a slab", "program": "dft", "known_error": "In our r²SCAN tests, work functions were 0.2 eV too low on average and up to 0.7 (37 faces of 16 crystals), and five elements' mean surface energies within 21% of measurement; compounds' are untested."}, "notes": ["The surface stress is rough: in our test on one face of a metal, it went from 0.8 to 1.9 N/m with the mesh and the thickness.", "The cut breaks 40.9 Ti–Ti (2.86 to 3.02 Å), 14.9 Ti–N (2.07 to 2.09 Å), 7.4 Ga–Ti (2.87 Å) and 1.9 Ga–Ga (3.02 Å) bonds per nm², for the two new faces together.", "The slab is bare and stoichiometric. A learned potential (PET-OMat) chose its cut and starting positions, from which r²SCAN relaxed it. A reconstruction may have been missed, and no other thickness was tried."], "structure": {"cell": {"a": 10.366, "c": 3.021}, "sites": [["Ga", "2a", 0, 0, 0], ["Ti", "8h", 0.0415, 0.3394, 0], ["Ti", "8h", 0.3161, 0.3537, 0], ["N", "8h", 0.1538, 0.6802, 0]], "relaxed_in": "r²SCAN", "starting_structure": "a calculated one from the Alexandria database", "slab": {"atoms": 91, "thickness_A": 10.6, "surface_cell": {"a": 10.37, "b": 10.37, "gamma": 90.0}}}, "values": {"surface_energy_J_per_m2": 2.65, "work_function_eV": 3.32, "tensile_surface_stress_averaged_over_directions_N_per_m": 0.6, "outer_atoms_move_out_from_slab_middle_A": {"Ga": -0.28, "Ti": -0.09, "N": -0.04}}, "ground_state": {"method": "r²SCAN", "program": "dft", "energy_above_hull_meV_per_atom": 49, "magnetic_order": "none"}, "notes_on_the_results": {"notes": ["The remaining notes are on the crystal's structure and ground state.", "The crystal's relaxation began in space group C2/m with 13 atoms in the primitive cell, and ended within 0.03 Å of the higher symmetry of space group I4/m."]}, "run_times": {"this_property": ["The learned potential PET-OMat, first guess at the structure, which DFT may not use (13 atoms): 8 s on 4 vCPUs (AMD EPYC).", "The learned potential PET-OMat, screening and relaxations of candidate slabs, 3 runs (at most 112 atoms): from 36 s (1 face) to 2.7 min (14 faces) on 16 vCPUs, summing to 4.9 min.", "r²SCAN relaxation in a fixed cell, 4 runs (cell with vacuum): from 74 s (26 atoms, 60 k-points, 6 steps) to 1.9 min (52 atoms, 36 k-points, 7 steps) on 16 vCPUs (AMD EPYC), summing to 6.0 min.", "r²SCAN single point, 8 runs: from 36 s (13 atoms, 1,296 k-points) to 2.3 min (91 atoms, 36 k-points, cell with vacuum) on 16 vCPUs (AMD EPYC), summing to 10 min.", "Together these used 5.7 vCPU-hours.", "These runs were for 4 cuts of its faces together."]}}